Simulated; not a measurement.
{"formula": "YCuS2", "space_group": "Pnma", "property": "core-level binding energy in X-ray photoemission", "of": {"line": "Cu 2p3/2"}, "method": {"name": "HSE06 without the valence electrons' spin–orbit coupling, with a core electron taken out of one atom in a supercell of 64 atoms, and the valence electrons relaxed (ΔSCF)", "program": "dft", "known_error": "In our tests without moments, this calculation in HSE06 put 15 measured lines of elements past Ti too low by 0.4 to 2.8 eV, so only differences between one element's crystals should be set against measurements."}, "notes": ["The hole leaves the supercell charged. The DFT code adds 0.25 eV for its periodic images, with the electrons' permittivity of 6.5 to 7.4 that it gives in r²SCAN.", "Counted from the valence band's top, an energy tells as much of that top as of the atom's charge, and a spectrum that is counted from the Fermi level would lie higher.", "The energies are the calculation's own, with no measured line to set their scale. In the supercell, the DFT code's search for a lower state of the electrons was off. Satellites, vibrations and surfaces are left out.", "The remaining notes are on the crystal's structure and ground state.", "r²SCAN puts Cu's and Ag's filled d levels too high, so such a compound's gap is typically 0.6 to 1.1 eV too narrow, and can close."], "values": {"binding_energy_from_the_valence_band_top_eV": 929.51, "counted_from": "the valence band's top"}, "structure": {"cell": {"a": 13.454, "b": 3.946, "c": 6.245}, "sites": [["Y", "4c", 0.1345, 0.25, 0.0023], ["Cu", "4c", 0.4565, 0.25, 0.1218], ["S", "4c", 0.2979, 0.25, 0.2562], ["S", "4c", 0.4612, 0.25, 0.7461]], "relaxed_in": "r²SCAN", "starting_structure": "a measured one from the Crystallography Open Database"}, "ground_state": {"method": "r²SCAN", "program": "dft", "energy_above_hull_meV_per_atom": 0, "magnetic_order": "none"}, "notes_on_the_results": {"notes": ["The same calculation in plain r²SCAN gives 935.45 eV. Part of that difference is the core's own, and alike in all of the element's crystals."]}, "run_times": {"this_property": ["HSE06 single point (16 atoms, 32 k-points): 19 s on 16 vCPUs (AMD EPYC).", "r²SCAN DFPT permittivity and Born charges with their ground state (16 atoms, 64 k-points, 64-point k-mesh for the density and further k-points of its own for the field's response): 40 s on 16 vCPUs (AMD EPYC).", "pydefect, image-charge correction: 2 s on 4 vCPUs (Intel Xeon).", "HSE06 ΔSCF core-level binding energy from a ground state and a spin-polarised core-hole run (64 atoms, 8 k-points): 29 min on 32 vCPUs (Intel Xeon).", "r²SCAN single point (16 atoms, 32 k-points): 12 s on 4 vCPUs (AMD EPYC).", "r²SCAN ΔSCF core-level binding energy from a ground state and a spin-polarised core-hole run (64 atoms, 8 k-points): 95 s on 16 vCPUs (AMD EPYC).", "Together these used 16 vCPU-hours."]}}